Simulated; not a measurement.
{"formula": "KGa2VO6", "space_group": "C2/c", "property": "relaxed structure and formation energy", "method": {"name": "r²SCAN", "program": "dft", "known_error": "On oxides and halides in our tests, it missed measured formation enthalpies by 0.07 eV per atom and volumes by 1% on average. Its competing phases and elements may have used any of our builds. Put on one zero, their energies agreed within 0.13 meV per atom in nine of ten, but about one magnetic run in fifty ended in another state."}, "notes": ["A learned potential took the relaxation's first steps, and DFT finished it. No distortion of lower symmetry was looked for, except any that an order of spins or orbitals brings, so the crystal may be unstable against one.", "The hull is built from a list of measured and predicted phases of these elements, in the same method. Most of those were relaxed by a learned potential and then loosely by DFT, which in a few left the potential's cell as it was.", "In our tests the cohesive energies of 22 transition metals missed by 0.4 eV per atom on average, and a compound carries its elements' errors in proportion.", "A label such as O1 counts that element's sites, in the structure's order.", "The formation energy is relative to bcc K, α-Ga, bcc V and O₂ molecules.", "Our list of phases has no other structure of this formula, so none was compared.", "In a chromate or an alkali metal's vanadate, the gap in r²SCAN can be too wide, as four were by 15 to 23% in our tests."], "values": {"formation_energy_eV_per_atom": -2.255, "energy_above_hull_meV_per_atom": 59, "cohesive_energy_eV_per_atom": 5.08, "band_gap_eV": 3.36, "gap_is_direct": false, "least_direct_gap_eV": 3.39, "density_g_per_cm3": 3.74, "volume_Å3_per_atom": 14.43, "magnetic_order": "none", "dimensions_of_bonding": 3, "is_polar": false, "nearest_neighbours_Å": {"V–O": 1.7, "Ga–O": 1.87, "K–O": 2.67}, "neighbours": {"K": "8 O (6 at 2.67 to 2.76 and 2 at 3.20 Å)", "Ga": "5 O at 1.87 to 2.04 Å [GaO₅ trigonal bipyramid]", "V": "4 O (2 at 1.70 and 2 at 1.71 Å) [VO₄ tetrahedron, angles 103 to 116°]", "O1": "1 V at 1.70 Å, 1 Ga at 1.91 Å (V–O–Ga 148°) and 1 K at 2.75 Å", "O2": "3 Ga (1 at 1.87, 1 at 1.88 and 1 at 2.04 Å) and 1 K at 3.20 Å", "O3": "1 V at 1.71 Å, 1 Ga at 1.93 Å (V–O–Ga 143°) and 2 K at 2.67 and 2.76 Å"}, "shortest_distances_of_other_pairs_Å": {"Ga–Ga": 2.85, "K–V": 3.25, "Ga–V": 3.46, "K–Ga": 3.76, "K–K": 3.88}, "lowest_mixture_of_other_formulas": [{"formula": "Ga2O3", "space_group": "C2/m", "share_of_atoms": 0.5, "formation_energy_eV_per_atom": -2.087, "structure_is_from": "the Materials Project"}, {"formula": "KVO3", "space_group": "Pbcm", "share_of_atoms": 0.5, "formation_energy_eV_per_atom": -2.543, "structure_is_from": "the Materials Project"}], "energy_above_that_mixture_meV_per_atom": 59}, "structure": {"cell": {"a": 8.92, "b": 11.518, "c": 6.122, "beta": 113.38}, "sites": [["K", "4e", 0, 0.1039, 0.25], ["Ga", "8f", 0.1257, 0.4262, 0.1535], ["V", "4e", 0, 0.8017, 0.25], ["O", "8f", 0.0801, 0.2769, 0.0056], ["O", "8f", 0.1205, 0.4494, 0.4552], ["O", "8f", 0.1425, 0.1052, 0.7254]], "relaxed_in": "r²SCAN", "before_relaxation": {"source": "a calculated one from the Alexandria database", "space_group": "C2/c", "cell": {"a": 9.051, "b": 11.726, "c": 6.207, "beta": 113.26}, "sites": [["K", "4e", 0, 0.1039, 0.25], ["Ga", "8f", 0.1253, 0.4265, 0.1524], ["V", "4e", 0, 0.8014, 0.25], ["O", "8f", 0.0793, 0.2772, 0.0067], ["O", "8f", 0.12, 0.4495, 0.4545], ["O", "8f", 0.1433, 0.105, 0.7256]]}}, "notes_on_the_results": {"notes": ["Through its 5 O, Ga shares edges with 2 Ga, and corners with 2 Ga (Ga–O–Ga 138°) and 2 V. Through its 4 O, V shares corners with 4 Ga. That count leaves out K.", "No moments survive from a start with parallel spins.", "The band gap is indirect, from a point near k = (0.37, 0.07, −0.29) to the zone-boundary point k = (0, 1, 0). The least direct gap lies at the zone-boundary point k = (0, 1, 0). Here k is in the reciprocal axes of the conventional cell."]}, "run_times": {"relaxation_and_ground_state": ["The learned potential PET-OMat, first guess at the structure, which DFT may not use (20 atoms): 12 s on 4 vCPUs (AMD EPYC).", "r²SCAN single point (20 atoms, 36 k-points, spin-polarised): 27 s on 4 vCPUs (Intel Xeon).", "r²SCAN single point (20 atoms, 150 k-points): 10 s on 16 vCPUs (Intel Xeon).", "r²SCAN relaxation (20 atoms, 36 k-points, 6 steps): 8 s on 16 vCPUs (Intel Xeon).", "r²SCAN single point with band energies, 2 runs (20 atoms, 36 k-points): 17 s (bands at 38 k-points) and 20 s (bands at 89 k-points) on 16 vCPUs (Intel Xeon).", "r²SCAN single point with band energies (20 atoms, 36 k-points, bands at 20 k-points): 22 s on 4 vCPUs (Intel Xeon).", "Together these used 19 vCPU-minutes."]}}